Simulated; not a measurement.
{"series": "In on Nb's site in different crystals", "what_changes": "the host, in order of its band gap", "about": "These values are gathered from the members' own records, and the series may have further members that aren't given here. A pair of members is compared in the methods that have both. The methods disagree on it if two put it in opposite orders, each by more than any stated margin, and it's otherwise too close to tell if one is within that margin. Signs are counted likewise. A percentage is null where the mean size is within the margin. Agreement between methods doesn't show that they're right.", "quantities": [{"quantity": "the acceptor level, at which it turns negative, in eV above the valence-band top", "methods_and_checks": ["Each member is one guest atom in a supercell at one k-point, corrected for the cell's size, and usually by a larger cell in r²SCAN, which in narrow gaps has four. With VASP its structures were searched for in PBEsol and relaxed in r²SCAN, with rVV10 where that is named. The hybrids HSE06 and DD-RSH-CAM, in our DFT code, start mainly from those and from each other's, and r²SCAN's levels are set against HSE06's band edges, so the three aren't independent. Spin–orbit coupling is left out. Where an element has several sites, members may be on different ones. A value that isn't settled is left out, and the members' own records have further doubts. On 104 measured levels r²SCAN was 14% of the gap off on average, which passed our mark. It missed on 3d metals on a site and in Ge. On 105 measured levels HSE06 was 13% of the gap off on average, which passed our mark. It missed on 3d metals on a site, on interstitials and in Ge. On 98 measured levels DD-RSH-CAM was 16% of the gap off on average, which passed our mark. It missed on 3d metals on a site, on interstitials, in Ge, on single acceptors, on interstitial hydrogen and on 3d metals. The tests of the method as it's run here weren't blind: the calculation, and our rules for which values count, were refined after results on those cases had been seen, though nothing was fitted to them. In earlier blind tests against measurement, all three passed our mark on hydrogen and missed it on single donors, and r²SCAN passed it on 3d metals and missed it on single acceptors. A level in the gap is never negative, so the tally of signs says nothing here."], "members": [{"member": "Nb2O5 (C2/c)", "note": "It is (0/−2) in r²SCAN and HSE06.", "r²SCAN": 1.32, "HSE06": 1.3, "DD-RSH-CAM": 1.61}, {"member": "LiNbO3 (R3c)", "note": "It is (0/−2) in r²SCAN and HSE06. It isn't settled in DD-RSH-CAM.", "r²SCAN": 1.39, "HSE06": 1.5}], "agreement": {"margin": 0.05, "all methods": {"on_each_member's_sign": {"agree": 2, "disagree": 0}, "on_each_pair's_order": {"agree": 1, "disagree": 0}}, "HSE06 against r²SCAN": {"on_each_member's_sign": {"agree": 2, "disagree": 0}, "on_each_pair's_order": {"agree": 1, "disagree": 0}, "mean_difference": 0.045, "mean_absolute_difference_as_percent_of_the_mean_size": 4.8, "mean_absolute_difference_in_changes_between_members_as_percent_of_their_mean_size": 185.7}}}, {"quantity": "formation energy from the elements at 0 K, with the Fermi level in mid-gap, in eV", "methods_and_checks": ["The guest comes from its element at 0 K, and any atom that it replaces returns to its own, so no compound limits their chemical potentials. The Fermi level is in the middle of HSE06's gap, and each method has its own lowest charge there. The elements have r²SCAN's structures and magnetic orders in each method, but for weak moments and moves worth under 0.05 eV, and any change that r²SCAN found in a larger supercell is added in each. Unless it's noted otherwise, the r²SCAN and rev-vdW-DF2 values are VASP's, shifted by our DFT code's difference from it on single points in r²SCAN. The HSE06 value comes from the same code and supercells as its levels, with no dispersion forces. The rev-vdW-DF2 value comes from single points in VASP on r²SCAN's structures and spins, at each charge within 0.5 eV of the lowest in r²SCAN. HSE06's and rev-vdW-DF2's formation energies haven't been checked against measurements."], "members": [{"member": "Nb2O5 (C2/c)", "note": "HSE06's value rests on elemental Nb, and a hybrid is poorly suited to a metal with partly filled d bands. The shift of VASP's values is 0.37 eV upwards.", "r²SCAN": 6.17, "HSE06": 6.32, "rev-vdW-DF2": 6.14}, {"member": "LiNbO3 (R3c)", "note": "HSE06's value rests on elemental Nb, and a hybrid is poorly suited to a metal with partly filled d bands. The shift of VASP's values is 0.53 eV upwards.", "r²SCAN": 6.14, "HSE06": 6.29, "rev-vdW-DF2": 6.13}], "agreement": {"margin": 0.1, "all methods": {"on_each_member's_sign": {"agree": 2, "disagree": 0}, "on_each_pair's_order": {"agree": 0, "disagree": 0, "too_close_to_tell": 1}}, "HSE06 against r²SCAN": {"on_each_member's_sign": {"agree": 2, "disagree": 0}, "on_each_pair's_order": {"agree": 0, "disagree": 0, "too_close_to_tell": 1}, "mean_difference": 0.15, "mean_absolute_difference_as_percent_of_the_mean_size": 2.4, "mean_absolute_difference_in_changes_between_members_as_percent_of_their_mean_size": null}, "rev-vdW-DF2 against r²SCAN": {"on_each_member's_sign": {"agree": 2, "disagree": 0}, "on_each_pair's_order": {"agree": 0, "disagree": 0, "too_close_to_tell": 1}, "mean_difference": -0.02, "mean_absolute_difference_as_percent_of_the_mean_size": 0.3, "mean_absolute_difference_in_changes_between_members_as_percent_of_their_mean_size": null}}}]}